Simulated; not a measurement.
{"formula": "SmMn4Al8", "space_group": "I4/mmm", "property": "electric field gradients and quadrupole couplings", "method": {"name": "r²SCAN", "program": "our DFT code", "known_error": "In our tests on 74 crystals, none a known magnet or with a U, 83 quadrupole couplings lay typically 10% from the measured ones, but small ones can be far off, and in four salts with nearly degenerate d orbitals Fe's Mössbauer splittings were mostly 1.6 to 3 times too large."}, "notes": ["The gradients are for atoms at rest. Vzz is the tensor's principal value of largest size. A coupling is the size of eQVzz/h, for the isotope's tabulated quadrupole moment Q (Stone, IAEA, INDC(NDS)-0833, 2021). A site's number counts its element's sites in the structure's order.", "The gradients are those of the magnetic state, whose order, uneven filling of the orbitals or slight distortion can give a site a gradient or an asymmetry that the structure's symmetry forbids. Where it makes a site's atoms differ, the largest is given. An NQR line leaves out the hyperfine field of that order, which would split it.", "In our tests on five metals of lanthanides with 4f in the core, each relaxed in both codes, our DFT code's and VASP's gradients at atoms other than the lanthanide and Pt differed by up to a quarter, and small ones and their asymmetries by more.", "Any hyperfine field from the 4f moments of Sm is left out.", "The remaining notes are on the crystal's structure and ground state.", "Sm is calculated as trivalent, with its 4f electrons held in the core, so their moment and levels are left out. Its PAW file is pslibrary's, regenerated with an added f projector that was set by agreement with VASP.", "A non-collinear magnetic order, of which none was calculated, may be lower.", "r²SCAN can give a metal moments that are too large, or that the real one lacks, and can choose the wrong order."], "caution": "Some of these results are doubtful; see the notes after them.", "structure": {"cell": {"a": 8.939, "c": 5.104}, "sites": [["Sm", "2a", 0, 0, 0], ["Mn", "8f", 0.25, 0.25, 0.25], ["Al", "8i", 0.3434, 0, 0], ["Al", "8j", 0.2774, 0.5, 0]], "relaxed_in": "r²SCAN", "starting_structure": "a calculated one from the Materials Project"}, "values": {"sites": {"Sm": {"Vzz_1e21_V_per_m2": null}, "Mn": {"Vzz_1e21_V_per_m2": -3.1, "asymmetry": 0.54, "isotope": "55Mn", "quadrupole_coupling_size_MHz": 24.7, "highest_NQR_line_MHz": 7.06}, "Al1": {"Vzz_1e21_V_per_m2": -2.11, "asymmetry": 0.34, "Vzz_axis": "at right angles to c", "isotope": "27Al", "quadrupole_coupling_size_MHz": 7.48, "highest_NQR_line_MHz": 2.2}, "Al2": {"Vzz_1e21_V_per_m2": 3.05, "asymmetry": 0.75, "Vzz_axis": "at right angles to c", "isotope": "27Al", "quadrupole_coupling_size_MHz": 10.8, "highest_NQR_line_MHz": 2.98}}}, "ground_state": {"method": "r²SCAN", "program": "our DFT code", "energy_above_hull_meV_per_atom": 0, "magnetic_order_without_4f_moments": "antiferromagnetic"}, "notes_on_the_results": {"notes": ["In 10²¹ V/m², Vzz comes out as +3.99 (asymmetry 0.00) at Sm. That isn't given as a value, since the 4f electrons are frozen as a round shell, which leaves out their own gradient.", "By Löwdin's projections, Al1's p orbital along the axis of Vzz holds 0.87 electrons, and the two across it 0.71 each on average; Al2's p orbital along the axis of Vzz holds 0.67 electrons, and the two across it 0.86 each on average. These counts move charge from anions to cations, so they compare only between sites with like neighbours, and to about 0.03 electron. In our tests an imbalance of under 0.2 electron followed the gradient poorly.", "At Mn, a coarser mesh of k-points may change the gradient by up to a quarter, or by 0.04 × 10²¹ V/m² where it is small.", "The remaining notes are on the crystal's structure and ground state.", "Against the structure on which the magnetic orders were first compared, the lowest one's relaxation strains the crystal by up to 2.1%."]}, "run_times": {"this_property": ["Our DFT code, r²SCAN single point with electric field gradients, 2 runs (26 atoms, spin-polarised): 20 s (250 k-points) and 21 s (128 k-points) on 16 vCPUs (AMD EPYC).", "Our DFT code, r²SCAN single point (26 atoms, 250 k-points, spin-polarised): 39 s on 16 vCPUs (AMD EPYC).", "Together these used 21 vCPU-minutes."]}}